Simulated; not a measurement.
{"title": "A matched pair for the selective deposition of Co: Co(iPr-amd)₂, with SiMe₃(NMe₂) as the inhibitor, on Cu(111) and on SiO₂", "precursor": "Co(iPr-amd)₂ [bis(N,N'-diisopropylacetamidinato)cobalt]", "inhibitor": "SiMe₃(NMe₂) [(dimethylamino)trimethylsilane]", "co-reactant": "H₂ [hydrogen]", "series": ["Selective deposition: Co(iPr-amd)₂ [bis(N,N'-diisopropylacetamidinato)cobalt], after SiMe₃(NMe₂) [(dimethylamino)trimethylsilane], on two surfaces. The first is each member in turn, and the second is amorphous SiO₂ with 4.1 OH per nm²", "Selective deposition: each precursor, after SiMe₃(NMe₂) [(dimethylamino)trimethylsilane], on two surfaces. The first is bare Cu(111), and the second is amorphous SiO₂ with 4.1 OH per nm²"], "method": "Plane-wave PAW DFT, on periodic slabs. Learned potentials quenched any glass and proposed the poses and paths, and r²SCAN+rVV10 refined the lowest, so it gives the structures, bond lengths and charges. The other functionals' energies are single points on those structures, with hybrids only where the slab has a gap. A lower pose or path may exist, and only a few sorts of first reaction were searched. On a layer those were up to three sorts at what is left of the surface, and one attack on the inhibitor.", "known_errors": "Such calculations failed our test of whether they predict a measured selectivity. A kinetic rule, which we fixed beforehand, turned their energies into a call of growth on one surface, on the other, or with no selectivity. It was right for 22 of 50 published cases (44%), where always saying “no selectivity” is right for 25. Of the 25 selective cases it got 6 and had 3 backwards, and it called 9 of the other 25 selective. Where all the functionals agreed it was right for 19 of 38. On 24 further cases it got 11, as does that same guess. This tests the slabs, the energies and that rule together, and says nothing of any one energy's accuracy. The simpler comparisons of rates that are given here weren't tested themselves, and neither they nor the methods' agreement should be read as a forecast of whether or where a film grows. Each surface is one small, ideal patch, which is taken to stay as it is. A rate is that of the most reactive site that was found, however scarce, so a face with few such sites can seem as reactive as one with many. Steps, grain boundaries, dirt, later reactions, the precursor's decomposition in the gas and the growth of nuclei are left out, so a ratio of first steps' rates isn't a film's selectivity. This method's transition states missed our check against measurements: r²SCAN+rVV10 put 18 of 19, mostly of small molecules on silicon and metals, lower against the gas than experiments do, and was off by 0.38 eV on average (76% of their mean size, or 3.7 decades in a rate at 250 °C), and rev-vdW-DF2 by 0.30 eV (59%). A second check judged r²SCAN+rVV10's mean errors by pass marks that we fixed beforehand. Its measurements are mostly of small molecules, and its desorptions mostly of weakly bound ones, near 200 K. The 55 free-energy barriers to desorption from metals were 22% off, mostly too high, which passes, but is no better than guessing one value for all (rev-vdW-DF2 was 30% off, mostly too low, and misses). Without Au and Ag r²SCAN+rVV10's error is 32%, which would miss. The 31 on bare oxides and graphite were 18% off, which passes (rev-vdW-DF2 was 29% off, and misses). The 20 prefactors of desorption were 1.5 decades off, mostly too high, which only just passes, but is no better than guessing one value for all. The 16 free-energy barriers to a first reaction on metals were 26% off, mostly too low, which misses (rev-vdW-DF2 was 26% off, mostly too low, and misses). The 14 free-energy barriers to a layer's decomposition on metals were 51% off, mostly too high, which misses, and is no better than guessing one value for all (rev-vdW-DF2 was 50% off, and misses). The worst was four times too high, in a perfect layer that left its fragments no free site, and 3 more layers gave no value. The 10 chances that a precursor reacts at a collision were 4.2 decades off, too high in 8, which misses, and is no better than guessing one value for all (rev-vdW-DF2 was 4.0 decades off, too high in 8, and misses). About half of those references are our estimates from the dose that saturates a face, whereas the calculation is for its best site. The 12 chances that H₂ or CH₄ reacts at a collision with a metal were 1.6 decades off, too high in 12, which passes (rev-vdW-DF2 was 1.0 decades off, too high in 10, and passes). The 43 full layers' densities were 27% off, which misses. On metals the outcome was right for 42 of 43 molecules that react on heating, and 18 of 27 that leave whole, which misses. Another 5 of its slowest cases hadn't ended. No rate was checked for a precursor of Mo, Ru or Hf, on a native oxide, or for any precursor on a layer. The SiO₂ slab isn't in its lowest form. The values here count from the slab as it was prepared, unless they say otherwise.", "definitions": "Energies are electronic ones, in eV, with no zero-point term. A binding energy, a top and a reaction energy count from the surface and the molecule apart, and are negative where they lie lower. A reaction's top is its highest saddle, or what stands in for one, and its products may lie higher still. Its barrier is that top above the whole molecule's bound state, as it's given. No barrier was searched between that state and the gas or a path's start, so the desorption barrier is taken as the binding's size. A reaction's values are those of the site where its path was followed, and its product may lie lower at another. A table of the fastest reaction's rates takes each method's own fastest at each temperature. But on a layer each reaction's way in from the gas was followed too, and gives the top where it's the harder step. A layer's loss counts from the intact layer, with any co-reactant apart. It's that of one of the better-held molecules, so a weaker one may go sooner, and the last ones later. A method that has no value for it is given r²SCAN+rVV10's in the fates. Those and the uptakes are a freshly dosed layer's, before any co-reactant. A star marks what is bound to the surface, and ·H a molecule or ligand that has taken up a hydrogen.", "rates": {"about": "Rates are by transition-state theory, from each named method's energies on r²SCAN+rVV10's structures, with a value for each temperature. The spread is the range of the methods' logarithms. rev-vdW-DF2 and optB88-vdW are close kin, so their agreement shows little. Gases are ideal, with their translation, rigid rotation, symmetry number and spin. Calculated vibrations are r²SCAN+rVV10's harmonic ones, of the whole molecule and of the surface's light atoms that it engages. A small imaginary one counts as real, and any under 50 cm⁻¹ is raised to that. Estimated vibrations come from a rule of ours, which turns a gas's rigid motions into soft vibrations and is fitted to calculated ones, so their prefactors are only typical ones. On 919 calculated states, most of them outside that fit, it misses the free energy's thermal part by 12% on average (about 13-fold in a rate at 280 °C), and by far more with bulky ligands, so it's shifted to match a like calculated state where there is one. For a bulky precursor that is bonded or reacting on an insulator's layer, that shift instead comes from fits of ours to how tightly its structure is held, made on about 4,000 calculated states. With each face left out in turn, they miss those states' thermal part by 5% on average (about threefold in a rate at 250 °C). They're less sure in the most crowded states, and at a top that is no saddle. Every site is taken to cover 0.2 nm², to match the calculated one, to ignore its neighbours and to trap each molecule that strikes it while it's empty. Desorption follows from that by detailed balance. “At once” marks a constant over kT/h, about 10¹³ s⁻¹, where this theory fails and no spread is given. A reaction's rate is how fast an unreacted site is converted for good, if that were its only reaction. A product can fall back until its by-product leaves, or until a further step uses it up, which is assumed to take a second. Only the time that a site spends unreacted is counted, so a rate can exceed that step's. A layer's group that leaves as a molecule counts as lost only once it's in the gas. An H atom that splits off an arriving molecule on a metal is assumed not to return. The rate includes the wait for a molecule, so it can't exceed the collisions, and methods that all reach that limit may still differ on the barrier. Tunnelling, other conformers and a weakly bound molecule's free gliding are left out, so the spread isn't the whole error. These are single steps on an ideal face, and not rates of growth.", "celsius": [150, 250, 350], "pressures_Pa": {"precursor": 10, "inhibitor": 100, "co-reactant": 100}}, "surfaces": {"Cu(111)": {"is": "bare Cu(111)", "work_function_eV": {"r²SCAN+rVV10": 4.94}}, "SiO₂": {"is": "amorphous SiO₂ with 4.1 OH per nm²", "note": "This is one patch of 1.5 nm² of one glass, whose sites differ from each other and from other patches'. It has strained small rings, and hollows about 5 Å deep.", "slab's_band_edges_from_the_vacuum_eV": {"r²SCAN+rVV10": {"highest_filled": -8.15, "lowest_empty": -1.93}, "HSE06-D3(BJ)": {"highest_filled": -9.09, "lowest_empty": -1.75}}}}, "precursor_on_the_clean_surfaces": {"Cu(111)": {"cell": "1.48 nm², 108 atoms before the gas, 3×3 k-points and 510 eV", "doubts": ["Some of these results are doubtful; see the notes after them."], "whole_molecule": {"held_by": "2 bonds between its N and the face's Cu and 2 bonds between its Co and the face's Cu", "shortest_distances_Å": {"its N to the face's Cu": 2.09, "its Co to the face's Cu": 2.5}, "its_most_stretched_bond": "Co–N, by 26%", "bader_charge_of_the_bound_molecule_e": -0.23, "binding_energy_eV": {"r²SCAN+rVV10": -2.05, "rev-vdW-DF2": -1.59, "optB88-vdW": -1.91, "spread": "0.46 eV (22%)"}, "vibrations": "calculated", "desorption": {"log10_prefactor_per_second_at_250_C": 23.2, "log10_rate_constant_per_second": {"r²SCAN+rVV10": [-0.9, 3.7, 6.8], "rev-vdW-DF2": [4.6, 8.2, 10.6], "optB88-vdW": [0.7, 5.0, 7.9], "spread": [5.5, 4.5, 3.8]}}}, "fastest_reaction_by_r²SCAN+rVV10_at_250_C": {"equation": "Co(iPr-amd)₂ → C₁₆H₃₃CoN₄* + H*, by C–H scission", "doubts": ["Some of these results are doubtful; see the notes after them."], "sort": "scission of one of its C–H bonds", "lengths_at_its_top_Å": {"C–H, parting": 1.71}, "bader_charge_of_the_gas's_atoms_at_its_end_e": -0.07, "reaction_energy_eV": {"r²SCAN+rVV10": -1.57, "rev-vdW-DF2": -1.16, "optB88-vdW": -1.46, "spread": "0.41 eV (26%)"}, "vibrations": "calculated", "log10_prefactor_per_second_at_250_C": 13.5, "notes_on_the_results": {"doubts": ["By r²SCAN+rVV10 at 250 °C its H could return within a second, so its rate holds only if that H is carried off."]}}, "other_reactions": [{"equation": "Co(iPr-amd)₂ → Co(iPr-amd)* + iPr-amd*", "notes_on_the_results": {"doubts": ["No path was found."]}}], "notes_on_the_results": {"doubts": ["The bound molecule has a bond far longer than in the gas (Co–N, by 26%), so it's only loosely called whole.", "The lowest pose, at -1.96 eV in r²SCAN+rVV10, has one of the molecule's own bonds open. It isn't taken as the bound molecule, as a reaction's path opens such a bond on its way. That can be easy, and a molecule that settles in that pose is held more firmly, and may face higher barriers, than is given.", "No result was reached for scission of its Co–iPr-amd bond, which might be fast."]}}}, "inhibitor_on_the_clean_surfaces": {"Cu(111)": {"cell": "0.88 nm², 64 atoms before the gas, 4×4 k-points and 510 eV", "whole_molecule": {"held_by": "no bond or hydrogen bond, going by distances", "shortest_distances_Å": {"its N to the face's Cu": 2.36}, "its_most_stretched_bond": "Si–N, by 4%", "bader_charge_of_the_bound_molecule_e": 0.0, "binding_energy_eV": {"r²SCAN+rVV10": -0.93, "rev-vdW-DF2": -0.66, "optB88-vdW": -0.81, "spread": "0.27 eV (29%)"}, "vibrations": "calculated", "desorption": {"log10_prefactor_per_second_at_250_C": 18.0, "log10_rate_constant_per_second": {"r²SCAN+rVV10": [7.8, 9.7, 11.0], "rev-vdW-DF2": [11.0, 12.4, "at once"], "optB88-vdW": [9.2, 10.9, 12.0], "spread": [3.2, 2.7, null]}}}, "fastest_reaction_by_r²SCAN+rVV10_at_250_C": {"equation": "SiMe₃(NMe₂) → C₅H₁₄NSi* + H*, by C–H scission", "doubts": ["Some of these results are doubtful; see the notes after them."], "sort": "scission of one of its C–H bonds", "lengths_at_its_top_Å": {"C–H, parting": 2.1}, "bader_charge_of_the_gas's_atoms_at_its_end_e": -0.26, "reaction_energy_eV": {"r²SCAN+rVV10": -0.37, "rev-vdW-DF2": -0.09, "optB88-vdW": -0.17, "spread": "0.28 eV (76%)"}, "vibrations": "calculated", "log10_prefactor_per_second_at_250_C": 13.2, "notes_on_the_results": {"doubts": ["By r²SCAN+rVV10 at 250 °C its H could return within a second, so its rate holds only if that H is carried off."]}}, "other_reactions": [{"equation": "SiMe₃(NMe₂) → SiMe₃* + NMe₂*", "r²SCAN+rVV10": {"reaction_energy_eV": -0.45}}]}, "SiO₂": {"cell": "1.45 nm², 101 atoms before the gas, 1×1 k-points and 540 eV", "whole_molecule": {"held_by": "1 hydrogen bond between its N and the face's H", "shortest_distances_Å": {"its N to the face's H": 1.61}, "its_most_stretched_bond": "Si–N, by 3%", "bader_charge_of_the_bound_molecule_e": 0.12, "binding_energy_eV": {"r²SCAN+rVV10": -1.08, "rev-vdW-DF2": -1.06, "optB88-vdW": -1.3, "HSE06-D3(BJ)": -1.18, "ωB97M-V": -1.06, "spread": "0.24 eV (22%)"}, "vibrations": "calculated", "desorption": {"log10_prefactor_per_second_at_250_C": 18.4, "log10_rate_constant_per_second": {"r²SCAN+rVV10": [6.5, 8.8, 10.3], "rev-vdW-DF2": [6.8, 9.0, 10.5], "optB88-vdW": [4.0, 6.7, 8.6], "HSE06-D3(BJ)": [5.4, 7.9, 9.6], "ωB97M-V": [6.9, 9.1, 10.6], "spread": [2.9, 2.4, 2.0]}}}, "fastest_reaction_by_r²SCAN+rVV10_at_250_C": {"equation": "O–H* + SiMe₃(NMe₂) → O–SiMe₃* + HNMe₂", "doubts": ["Some of these results are doubtful; see the notes after them."], "sort": "exchange of its NMe₂ with the face's O–H", "lengths_at_its_top_Å": {"O–H, parting": 2.16, "H–N, forming": 1.02, "Si–O, forming": 1.93}, "desorption_barrier_of_the_by_product_eV": {"r²SCAN+rVV10": 0.51, "optB88-vdW": 0.66, "HSE06-D3(BJ)": 0.54, "ωB97M-V": 0.54}, "vibrations": "calculated", "log10_prefactor_per_second_at_250_C": 12.1, "notes_on_the_results": {"doubts": ["An approximate top stands in for its transition state, so its rate is rough.", "Its top is a saddle that a separate search of ours found, and wasn't converged again here."]}}}}, "inhibitor_layers": {"Cu(111)": {"form": "a layer of SiC₅H₁₄N from SiMe₃(NMe₂), held by C–Cu bonds (SiMe₃(NMe₂) → SiC₅H₁₄N* + ½ H₂)", "height_Å": 6.2, "bonds_to_the_face": {"C–Cu": {"for_each_molecule": 1.5, "mean_Å": 2.17}, "N–Cu": {"for_each_molecule": 0.2, "mean_Å": 2.19}}, "share_of_the_face_hidden_from_above": 0.98, "widest_opening_from_above_Å": 0.5, "widest_opening_with_one_missing_Å": 5.2, "energy_of_adding_the_first_eV": {"r²SCAN+rVV10": -0.1, "rev-vdW-DF2": 0.21, "optB88-vdW": 0.15, "spread": "0.31 eV (310%)"}, "notes_on_the_results": {"doubts": ["By r²SCAN+rVV10 this form wouldn't be taken up in 100 s at 100 Pa and then stay for a second, between 100 and 300 °C, so the layer may not form.", "At 200 °C, with the inhibitor at 100 Pa and what it gives off at 0.1 Pa, this layer's free energy is about 2.2 eV a cell above that of the clean face, by r²SCAN+rVV10 and a lone molecule's thermal terms. So it would fill only with more of the inhibitor, or less of that gas."]}}, "SiO₂": {"form": "a layer of SiC₃H₉ from SiMe₃(NMe₂), held by Si–O bonds, in place of some of the face's H (SiMe₃(NMe₂) + H* → SiC₃H₉* + C₂H₇N)", "molecules_in_the_cell": 4, "molecules_per_nm2": 2.8, "height_Å": 3.1, "bonds_to_the_face": {"Si–O": {"for_each_molecule": 1.0, "mean_Å": 1.67}}, "share_of_the_face_hidden_from_above": 0.79, "widest_opening_from_above_Å": 3.2, "widest_opening_with_one_missing_Å": 5.1, "face's_protons_left_in_the_cell": {"O–H": 2}, "energy_of_adding_the_first_eV": {"r²SCAN+rVV10": -1.06, "rev-vdW-DF2": -0.97, "optB88-vdW": -1.11, "HSE06-D3(BJ)": -1.12, "ωB97M-V": -1.06, "spread": "0.15 eV (14%)"}, "loss_by_heat": {"equation": "C₃H₉OSi* + H* → C₃H₁₀OSi", "doubts": ["Some of these results are doubtful; see the notes after them."], "vibrations": "calculated and estimated", "log10_rate_per_molecule_per_second": {"r²SCAN+rVV10": [-5.6, -1.4, 1.1], "rev-vdW-DF2": [-3.7, -0.4, 1.9], "optB88-vdW": [-6.0, -1.5, 1.2], "HSE06-D3(BJ)": [-7.2, -2.5, 0.2], "ωB97M-V": [-5.7, -1.7, 0.8], "spread": [3.5, 2.1, 1.7]}, "notes_on_the_results": {"doubts": ["Its top has no imaginary vibration among the atoms that were moved, so it's very flat, or needs more of the face to move.", "A path with a saddle 0.28 eV lower was passed over, for its poorer product or its other stages.", "The step C₃H₉OSi* + H* → C₃H₁₀OSi uses up a cell's 2 remaining acidic H, so by itself it can take at most 2 of its 4 molecules, and only thins the layer.", "The layer is crowded, in that its weakest molecule gains 0.4 eV less than a lone one in r²SCAN+rVV10. Any one molecule's loss can relieve that, so a fast loss may only thin the layer."]}}, "loss_by_H₂": {"equation": "C₃H₉Si* + H₂ → C₃H₁₀Si + H*", "doubts": ["Some of these results are doubtful; see the notes after them."], "vibrations": "calculated", "log10_rate_per_molecule_per_second": {"rev-vdW-DF2": [-24.9, -19.4, -15.7], "optB88-vdW": [-25.6, -20.0, -16.1], "HSE06-D3(BJ)": [-25.7, -16.2], "ωB97M-V": [-27.4, -21.4, -17.4]}, "notes_on_the_results": {"doubts": ["The layer is crowded, in that its weakest molecule gains 0.4 eV less than a lone one in r²SCAN+rVV10. Any one molecule's loss can relieve that, so a fast loss may only thin the layer."]}}}}, "precursor_on_a_full_layer": {"Cu(111)": "It wasn't calculated, since this layer isn't shown to stay at any of these temperatures, by any of the methods.", "SiO₂": {"note": "These take the layer as given, though r²SCAN+rVV10 doesn't show it to stay at 350 °C.", "cell": "1.45 nm², with 149 atoms in the slab and its layer, 1×1 k-points and a cutoff of 540 eV", "whole_molecule": {"held_by": "no bond or hydrogen bond, going by distances", "shortest_distances_Å": {"its Co to an inhibitor's H": 2.91}, "height_of_its_Co_above_the_undisturbed_layer's_highest_heavy_atom_Å": 2.7, "bader_charge_of_the_bound_molecule_e": 0.01, "binding_energy_eV": {"r²SCAN+rVV10": -0.8, "rev-vdW-DF2": -0.72, "optB88-vdW": -1.17, "HSE06-D3(BJ)": -0.86, "ωB97M-V": -0.96, "spread": "0.45 eV (56%)"}, "vibrations": "estimated", "desorption": {"log10_rate_constant_per_second": {"r²SCAN+rVV10": [11.7, "at once", "at once"], "rev-vdW-DF2": [12.6, "at once", "at once"], "optB88-vdW": [7.3, 9.7, 11.4], "HSE06-D3(BJ)": [11.0, 12.7, "at once"], "ωB97M-V": [9.9, 11.8, 13.1], "spread": [5.3, null, null]}}}}}, "precursor_on_a_layer_with_one_molecule_missing": {"Cu(111)": "It wasn't calculated, since this layer isn't shown to stay at any of these temperatures, by any of the methods.", "SiO₂": {"note": "These take the layer as given, though r²SCAN+rVV10 doesn't show it to stay at 350 °C.", "cell": "1.45 nm², with 137 atoms in the slab and its layer, 1×1 k-points and a cutoff of 540 eV", "whole_molecule": {"held_by": "no bond or hydrogen bond, going by distances", "shortest_distances_Å": {"its H to an inhibitor's H": 2.2}, "height_of_its_Co_above_the_undisturbed_layer's_highest_heavy_atom_Å": 2.7, "bader_charge_of_the_bound_molecule_e": 0.0, "binding_energy_eV": {"r²SCAN+rVV10": -0.82, "rev-vdW-DF2": -0.75, "optB88-vdW": -1.21, "HSE06-D3(BJ)": -0.84, "ωB97M-V": -0.93, "spread": "0.46 eV (56%)"}, "vibrations": "estimated", "desorption": {"log10_rate_constant_per_second": {"r²SCAN+rVV10": [11.5, "at once", "at once"], "rev-vdW-DF2": [12.3, "at once", "at once"], "optB88-vdW": [6.8, 9.4, 11.0], "HSE06-D3(BJ)": [11.2, 12.9, "at once"], "ωB97M-V": [10.2, 12.1, "at once"], "spread": [5.5, null, null]}}}, "fastest_reaction_by_r²SCAN+rVV10_at_250_C": {"equation": "O–H* + Co(iPr-amd)₂ → O–Co(iPr-amd)* + HiPr-amd", "sort": "exchange of its iPr-amd with the face's O–H", "lengths_at_its_top_Å": {"O–H, parting": 1.24, "H–N, forming": 1.25, "Co–O, forming": 2.67}, "desorption_barrier_of_the_by_product_eV": {"r²SCAN+rVV10": 1.19, "rev-vdW-DF2": 0.89, "optB88-vdW": 1.3, "HSE06-D3(BJ)": 1.1, "ωB97M-V": 1.44, "spread": "0.55 eV (46%)"}, "vibrations": "calculated and estimated", "log10_prefactor_per_second_at_250_C": 11.0}, "other_reactions": [{"equation": "O–[C₃H₉Si]* + Co(iPr-amd)₂ → O–Co(iPr-amd)* + [C₃H₉Si]iPr-amd, where the inhibitor's group is in square brackets", "doubts": ["Its way in between the inhibitors wasn't followed all the way from the gas, and may have a higher point.", "Some of these results are doubtful; see the notes after them."], "notes_on_the_results": {"doubts": ["Its saddle wasn't followed down to the reactants and the products."]}}]}}}